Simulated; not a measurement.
{"formula": "CoGaGe", "space_group": "P4/nmm", "property": "relaxed structure and formation energy", "method": {"name": "r²SCAN", "program": "dft", "known_error": "On magnetic metals in our tests, it missed measured formation enthalpies by 0.08 eV per atom and volumes by 2% on average. Its competing phases and elements may have used one too. Put on one zero, their energies agreed within 0.13 meV per atom in nine of ten, but about one magnetic run in fifty ended in another state."}, "notes": ["A learned potential took the relaxation's first steps, and DFT finished it. No distortion of lower symmetry was looked for, except any that an order of spins or orbitals brings, so the crystal may be unstable against one.", "The hull is built from a list of measured and predicted phases of these elements, in the same method. Most of those were relaxed by a learned potential and then loosely by DFT, which in a few left the potential's cell as it was.", "In our tests the cohesive energies of 22 transition metals missed by 0.4 eV per atom on average, and a compound carries its elements' errors in proportion.", "The states at the Fermi level are averaged over about 0.1 eV.", "The formation energy is relative to ferromagnetic fcc Co (lower in r²SCAN than its usual form), α-Ga and diamond Ge.", "r²SCAN puts the magnetic metals Cr, Fe and Co too low in energy beside many of their compounds, so one that has been made can seem unstable, most of all where that element is among its competing phases. In our tests, the formation energies of CoSb, Co₂P, Zr₂Co, HfCo₂, FeGe, FeSi and Cr₃Si lay about 0.1 to 0.2 eV per atom above measured ones, but those of Pt's alloys with Cr or Fe (CrPt₃, FePt, FePt₃ and Fe₃Pt) lay about as far below.", "r²SCAN can give a metal moments that are too large, or that the real one lacks, and can choose the wrong order."], "caution": "Some of these results are doubtful; see the notes after them.", "values": {"formation_energy_eV_per_atom": -0.136, "energy_above_hull_meV_per_atom": 0, "cohesive_energy_eV_per_atom": 3.95, "band_gap_eV": 0.0, "states_at_fermi_level_per_eV_per_atom": 0.3, "unenhanced_sommerfeld_coefficient_mJ_per_K2_per_mol_of_atoms": 0.7, "density_g_per_cm3": 7.85, "volume_Å3_per_atom": 14.19, "magnetic_order": "antiferromagnetic", "kind_of_order_is_decided_in_this_method": false, "net_moment_μB_per_formula_unit": 0.0, "dimensions_of_bonding": 3, "is_polar": false, "nearest_neighbours_Å": {"Co–Ge": 2.44, "Ga–Ge": 2.49}, "neighbours": {"Co": "4 Ge at 2.44 Å, 4 Ga at 2.49 Å and 4 Co at 2.80 Å [distorted cuboctahedron]", "Ga": "5 Ge (1 at 2.49 and 4 at 2.80 Å) and 4 Co at 2.49 Å", "Ge": "4 Co at 2.44 Å and 5 Ga (1 at 2.49 and 4 at 2.80 Å)"}, "shortest_distances_of_other_pairs_Å": {"Ga–Ga": 3.69, "Ge–Ge": 3.8}, "lowest_mixture_of_other_formulas": [{"formula": "CoGa2", "space_group": "P4/mmm", "share_of_atoms": 0.5, "formation_energy_eV_per_atom": -0.204, "structure_is_by_analogy": true}, {"formula": "CoGe", "space_group": "Pnma", "share_of_atoms": 0.333, "formation_energy_eV_per_atom": -0.104, "structure_is_by_analogy": true}, {"formula": "Ge", "share_of_atoms": 0.167}], "energy_above_that_mixture_meV_per_atom": 0}, "structure": {"origin_choice": 2, "cell": {"a": 3.959, "c": 5.433}, "sites": [["Co", "2a", 0.75, 0.25, 0], ["Ga", "2c", 0.25, 0.25, 0.279], ["Ge", "2c", 0.25, 0.25, 0.7369]], "relaxed_in": "r²SCAN", "before_relaxation": {"source": "a guess, made by putting other elements into another crystal's structure, and relaxing or resizing it with learned potentials", "space_group": "P4/nmm", "origin_choice": 2, "cell": {"a": 3.963, "c": 5.437}, "sites": [["Co", "2a", 0.75, 0.25, 0], ["Ga", "2c", 0.25, 0.25, 0.2802], ["Ge", "2c", 0.25, 0.25, 0.7376]]}}, "notes_on_the_results": {"notes": ["Learned potentials relaxed some other structures of this formula and put them higher, and DFT didn't calculate them, so one may still be lower. The nearest is in space group Pnma, and is estimated to lie about 35 meV per atom higher.", "The relaxed crystal is itself among the listed phases, one built by analogy with a form of NaCoGe.", "The magnetic order is undecided, since the lowest states are too close to rank with confidence.", "Its electrons could fill whole bands, but these overlap the next by at least 1.73 eV."]}, "run_times": {"relaxation_and_ground_state": ["The learned potential PET-OMat, first guess at the structure, which DFT may not use (6 atoms): 9 s on 4 vCPUs (AMD EPYC).", "r²SCAN single point, 11 runs: from 6 s (6 atoms, 392 k-points, light settings) to 18 s (6 atoms, 972 k-points, spin-polarised) on 4 vCPUs (AMD EPYC), summing to 2.0 min.", "r²SCAN single point, 7 runs (spin-polarised): from 8 s (12 atoms, 256 k-points, light settings) to 15 s (24 atoms, 128 k-points, light settings) on 16 vCPUs (AMD EPYC), summing to 75 s.", "r²SCAN relaxation, 4 runs (spin-polarised): from 8 s (6 atoms, 490 k-points, 7 steps) to 15 s (12 atoms, 560 k-points, 4 steps) on 16 vCPUs (AMD EPYC), summing to 48 s.", "r²SCAN single point (6 atoms, 392 k-points, spin-polarised, light settings): 2.2 min on 4 vCPUs (AMD EPYC).", "r²SCAN single point with band energies (12 atoms, 486 k-points, bands at 126 k-points, spin-polarised): 14 s on 16 vCPUs (AMD EPYC).", "Together these used 54 vCPU-minutes."]}}